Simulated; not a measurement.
{"formula": "BaMgGeS4", "space_group": "P2_1/m", "property": "band gap", "method": {"name": "HSE06, without phonons or spin–orbit coupling, but for the values that name the coupling", "program": "dft", "known_error": "In our tests on 150 semiconductors to which it gave 1 to 4 eV, HSE06 missed the measured gap by 0.3 eV on average, and was up to about 1 eV too narrow in ionic ones."}, "notes": ["Coordinates of k are in the reciprocal axes of the conventional cell."], "caution": "The crystal's structure or ground state is in some doubt; see the notes after the results.", "values": {"band_gap_eV": 2.87, "gap_type": "indirect", "valence_top_at": "Γ", "conduction_bottom_at": "zone-boundary point k = (0.5, 0, 0)", "least_direct_gap_eV": 2.98, "least_direct_gap_at": "zone-boundary point k = (0.5, 0, 0)", "band_gap_with_spin_orbit_eV": 2.87}, "structure": {"cell": {"a": 6.119, "b": 6.819, "c": 8.376, "beta": 105.5}, "sites": [["Ba", "2e", 0.2375, 0.25, 0.0604], ["Mg", "2e", 0.1613, 0.25, 0.5135], ["Ge", "2e", 0.7696, 0.25, 0.6802], ["S", "2e", 0.5223, 0.25, 0.4395], ["S", "2e", 0.6609, 0.25, 0.9086], ["S", "4f", 0.0261, 0.0074, 0.7102]], "relaxed_in": "r²SCAN+rVV10", "starting_structure": "a calculated one from the Alexandria database"}, "ground_state": {"method": "r²SCAN+rVV10", "program": "dft", "energy_above_hull_meV_per_atom": 84, "band_gap_eV": 2.17, "magnetic_order": "none"}, "notes_on_the_results": {"notes": ["Spin–orbit coupling doesn't change the gap in r²SCAN on this structure, and so is taken not to change HSE06's.", "The remaining notes are on the crystal's structure and ground state.", "Another structure of this formula, one built by analogy with a form of BaCdGeS₄, in space group Fdd2, lies 74 meV per atom below the crystal."]}, "run_times": {"this_property": ["HSE06 single point with band energies (14 atoms, 30 k-points, bands at 4 k-points): 17 s on 16 vCPUs (AMD EPYC).", "r²SCAN single point, 2 runs (14 atoms): 7 s (30 k-points) and 10 s (120 k-points) on 4 vCPUs (AMD EPYC).", "r²SCAN single point with band energies (14 atoms, 30 k-points, bands at 87 k-points): 11 s on 16 vCPUs (AMD EPYC).", "r²SCAN single point with band energies (14 atoms, 30 k-points, bands at 38 k-points): 17 s on 4 vCPUs (AMD EPYC).", "r²SCAN+SOC single point with band energies (14 atoms, 30 k-points, with a search for the band edges over many further k-points): 17 s on 16 vCPUs (AMD EPYC).", "Together these used 14 vCPU-minutes.", "Of these, the runs added for a study of the band edges with spin–orbit coupling (methods run: r²SCAN, r²SCAN+SOC) used 9.7 vCPU-minutes.", "A calculation may also rest on runs that weren't added for it."]}}